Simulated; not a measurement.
{"subject": "Segregation of B to the coincidence interface of Cu(111) with β-Si3N4(0001)", "series": ["Guests at the coincidence interface of Cu(111) with β-Si3N4(0001), in which the guest changes", "B at the interfaces of Cu (fcc), in which the other material or the faces that meet changes"], "method": "Plane-wave PAW r²SCAN, at a cutoff of 510 eV, with no spin–orbit coupling, zero-point energy or entropy. The periodic cell has 116 sites and one guest for every 0.50 nm² of the interface, 7.6 Å from its images. Its size is fixed, and its second interface, whose atoms are held, is 14.0 Å away across the Cu. The learned potential PET-MAD proposed forms at the interface from 58 starts. r²SCAN relaxed 6 of those forms, mostly the likeliest to be lowest. The perfect crystal, in a cell of 108 sites, was searched likewise. The starts had the guest both on sites and in holes, and an atom that it replaces goes to the perfect crystal. A guest beside a vacancy wasn't tried, and a large one may lie lower there. Nor was it tried on the sites of the Si3N4 or inside that, where it may lie lower. Relaxations ran to 0.015 eV/Å, looser than the program's default, on 6 k-points with a Gaussian smearing of 0.25 eV. Each energy is a single point on 42 k-points, at a smearing of 0.15 eV, with a search for lower electronic states, extrapolated to no smearing. In those the program solves a few k-points and interpolates to the rest, which isn't its default, and the search's trials take a coarser mesh. The other cells' meshes are about as dense. The other methods are such single points on r²SCAN's lowest structures, scaled to their own volume of Cu: PBEsol (480 eV, lengths × 0.9964) and RPBE (480 eV, lengths × 1.0269). Neighbours are an element's atoms up to 1.25 times as far as its nearest. A segregation energy is a form's energy less that of the guest's lowest form in the perfect crystal, so a negative one means that the interface binds it. Whether the guest would dissolve or precipitate isn't tested.", "known_errors": "In our tests on 6 cases at interfaces, twice the area moved the lowest segregation energy by 0.04 eV on average (8% of the mean size, and at most 0.11 eV), and the change in the work of separation by 0.07 eV on average (8% of the mean size, and at most 0.18 eV). Harder searches on other potentials found a form over 0.05 eV lower, in the bulk or at the interface, in none of 20 random cases, and on the faces in 4 of 20. None of those tests had a compound wire or SiO2. ", "lab_check": "Too few measurements could be compared to pass or fail our segregation energies at interfaces. Against the only one, a loosely measured enthalpy at Al's interface with Al₂O₃, r²SCAN bound the guest too weakly, by 57% of the measured size.", "clean_interface": {"method": "r²SCAN", "surface_cells_of_wire_and_partner": [9, 1], "angle_between_their_shortest_lattice_vectors_deg": 0.0, "wire_strain_percent": 0, "partner_principal_strains_percent": [-0.3, -0.3], "wire_thickness_A": 14.0, "partner_thickness_A": 11.8, "wire_atoms_in_a_full_layer": 9, "wire_atoms_added_at_the_interface": -3, "wires_outer_layers": [{"atoms": 6, "spacing_from_the_partners_first_layer_A": 1.36}], "pairs_across_the_interface": {"Cu-N": {"shortest_A": 2.0, "within_2.44_A": {"pairs_per_nm2": 12.0, "mean_A": 2.01}}, "Cu-Si": {"shortest_A": 2.43, "within_2.92_A": {"pairs_per_nm2": 12.0, "mean_A": 2.51}}}, "work_of_separation_J_m2": 2.74, "parted_face": "The faces keep the interface's own arrangement or number of atoms, so they aren't both perfect.", "work_of_adhesion_against_a_perfect_face_J_m2": 2.17, "work_of_parting_one_layer_within_the_wire_J_m2": 2.68, "found_by": "learned potentials' searches over translations and the number of the wire's atoms, with the lowest forms relaxed in r²SCAN. The orientation and termination were chosen, and the interface was kept sharp."}, "in_the_perfect_crystal": [{"form": "interstitial", "r²SCAN": {"nearest_site_of_the_clean_cell_A": 1.79, "guest_to_neighbours_A": {"Cu": [1.94, 1.94, 1.94, 1.94, 1.94, 1.94]}, "guest_Voronoi_volume_A3": 7.3, "largest_move_of_the_host_A": 0.15, "guest_Bader_charge_e": -0.24}}, {"form": "in place of Cu", "r²SCAN": {"site_without_the_guest": {"neighbours": "12 Cu at a mean 2.53 Å", "Voronoi_volume_A3": 11.4}, "guest_to_neighbours_A": {"Cu": [2.46, 2.46, 2.46, 2.46, 2.46, 2.46, 2.46, 2.46, 2.47, 2.47, 2.47, 2.47]}, "guest_Voronoi_volume_A3": 10.6, "largest_move_of_the_host_A": 0.07, "guest_Bader_charge_e": -0.37, "above_the_lowest_eV": 0.14}}], "at_the_interface": [{"form": "interstitial, 1.4 Å from the plane", "such_places_per_nm2": 6.02, "r²SCAN": {"nearest_site_of_the_clean_cell_A": 1.8, "guest_to_neighbours_A": {"Cu": [1.99, 2.01, 2.01, 2.09, 2.37], "Si": [2.09]}, "guest_Voronoi_volume_A3": 9.5, "largest_move_of_the_host_A": 0.27, "guest_Bader_charge_e": -0.72, "segregation_energy_eV": -1.01}}, {"form": "in place of Cu, 0.7 Å from the plane", "such_places_per_nm2": 6.02, "r²SCAN": {"site_without_the_guest": {"neighbours": "1 N at a mean 2.00 Å, 7 Cu at a mean 2.52 Å and 2 Si at a mean 2.69 Å", "Voronoi_volume_A3": 12.2}, "guest_off_that_site_A": 0.46, "guest_to_neighbours_A": {"N": [1.52], "Cu": [2.07, 2.3, 2.35, 2.4]}, "guest_Voronoi_volume_A3": 10.2, "largest_move_of_the_host_A": 0.3, "guest_Bader_charge_e": 0.44, "segregation_energy_eV": -0.9}}, {"form": "interstitial, 1.3 Å from the plane", "such_places_per_nm2": 2.01, "r²SCAN": {"nearest_site_of_the_clean_cell_A": 1.83, "guest_to_neighbours_A": {"N": [1.49], "Cu": [2.05, 2.05, 2.05]}, "guest_Voronoi_volume_A3": 10.3, "largest_move_of_the_host_A": 0.34, "guest_Bader_charge_e": 0.69, "segregation_energy_eV": -0.71}}, {"form": "in place of Cu, 0.7 Å from the plane", "such_places_per_nm2": 6.02, "r²SCAN": {"site_without_the_guest": {"neighbours": "1 N at a mean 2.01 Å, 7 Cu at a mean 2.57 Å and 3 Si at a mean 2.94 Å", "Voronoi_volume_A3": 12.8}, "guest_off_that_site_A": 0.57, "guest_to_neighbours_A": {"N": [1.48]}, "guest_Voronoi_volume_A3": 10.1, "largest_move_of_the_host_A": 0.84, "guest_Bader_charge_e": 0.65, "segregation_energy_eV": -0.46}}, {"form": "interstitial, 0.2 Å from the plane", "such_places_per_nm2": 6.02, "r²SCAN": {"nearest_site_of_the_clean_cell_A": 0.92, "guest_to_neighbours_A": {"N": [1.41], "Cu": [1.89, 2.02, 2.29]}, "guest_Voronoi_volume_A3": 10.2, "largest_move_of_the_host_A": 0.97, "guest_Bader_charge_e": 0.8, "segregation_energy_eV": -0.45}}], "lowest_form": {"segregation_energy_eV": {"r²SCAN": -1.01, "PBEsol": -0.94, "RPBE": -0.91}, "agreement": "The methods agree on the sign. In r²SCAN, PBEsol and RPBE the interface binds the guest. They span 0.10 eV, or 10% of the largest."}, "cohesion": {"method": "The cell is parted between its two materials by 13 Å of vacuum, with a dipole correction, and relaxed. The change in the work of separation is the guest's energy on the faces less that in its lowest form at the interface (Rice and Wang's measure), so a positive one strengthens it and a negative one embrittles it. This is ideal brittle parting, with no plasticity, and it matters only as far as the guest gathers there. r²SCAN relaxed 6 of the potential's forms on the faces. The two materials stay joined at the cell's second interface.", "lab_check": "This sort missed its lab check, of the sign of a guest's effect on adhesion. With the guest in the lowest form that counted on either face, r²SCAN (in some cases r²SCAN+rVV10) had the right sign in 12 of 13 cases where it lowers a measured adhesion, and in 6 of 11 where it raises one (3 of 11 before we found values on oxides' faces unsound, and stopped counting them). With the guest kept on the wire's face those were 9 of 13 and 9 of 11. Most of the measurements are loose, and a bare face can be far more reactive than a real one.", "doubts": ["Some of these results are doubtful; see the notes after them."], "with_the_guest_on_the_face_of_the_wire": {"form": "added, 0.5 Å beneath the outermost plane of the face of Cu, though open to the vacuum", "r²SCAN": {"guest_to_neighbours_A": {"Cu": [2.05, 2.07, 2.08, 2.11, 2.12, 2.26]}, "largest_move_of_the_host_A": 0.47, "guest_Bader_charge_e": -0.27, "change_in_work_function_eV": 0.22, "segregation_energy_eV": -0.99}, "change_in_work_of_separation_eV_per_guest": {"r²SCAN": 0.02, "PBEsol": -0.07, "RPBE": 0.29}}, "with_the_guest_on_the_face_of_the_other_material": {"form": "added, 0.4 Å beyond the outermost plane of the face of Si3N4", "r²SCAN": {"guest_to_neighbours_A": {"N": [1.28]}, "largest_move_of_the_host_A": 1.32, "guest_Bader_charge_e": 0.74, "change_in_work_function_eV": -0.65}}, "notes_on_the_results": {"doubts": ["Relaxed again without the guest, the host of the form on the Si3N4 ends in another form, 0.19 eV below the clean parted cell in r²SCAN. The guest's energies there count from that host. If it takes that form only once the guest has gone, they're too high by as much.", "In r²SCAN, on the faces, the final single point has forces of up to 0.28 eV/Å, so the form may lie somewhat lower.", "The clean Cu parts more easily within itself, so this isn't where the joint would break, and its own atoms may also gain by staying on the other face.", "So its faces are metastable, and the value of a guest that disturbs them is unsure by up to about 0.7 eV.", "The bare Si3N4 is rough and soft. "]}}, "structure": {"about": "The lowest form at the interface, relaxed in r²SCAN, in Å, from the guest outwards. The interface is normal to z.", "cell": [[7.585, 0.0, 0.0], [-3.792, 6.569, 0.0], [0.0, 0.0, 25.863]], "atoms": "B 0.00 0.00 0.00; Cu -0.61 -1.22 -1.45; Cu 0.73 1.13 -1.49; Cu 0.62 -1.80 0.64; Cu 1.93 0.51 0.62; Si -0.47 0.23 2.02; Cu -1.70 1.02 -1.30; Cu 1.94 -1.06 -1.37; Cu -1.95 -1.90 0.65; N -0.69 1.95 2.01; N -2.04 -0.47 2.10; Cu -3.08 0.44 0.67; N 2.05 1.93 2.07; N 0.35 -0.29 3.49; Cu 0.69 -0.38 -3.50; N 1.80 -2.31 2.09; Cu -0.55 3.28 -1.41; Si 0.69 3.01 2.06; Cu 3.19 -1.88 0.68; Cu -1.85 -0.38 -3.46; Cu -0.58 1.83 -3.46; Si -2.30 2.56 2.07; Si 1.74 -1.32 3.50; Cu -0.56 -2.59 -3.47; Cu 1.98 1.82 -3.48; Cu -3.04 3.22 -1.36; Si -2.88 -0.95 3.52; Cu -4.30 1.08 -1.40; N 3.12 -0.27 3.44; Cu 1.95 -2.55 -3.43; Cu 3.21 -0.37 -3.48; Si 2.90 1.44 3.50; Cu 4.43 -1.11 -1.38; Cu -3.07 1.80 -3.43; Si -0.46 0.19 4.96; Cu -4.26 2.57 0.66; N -3.11 2.14 3.55; N -0.67 1.91 4.95; N -2.05 -0.51 4.98; Cu -0.59 0.38 -5.52; N 1.72 -2.25 4.97; N 2.11 1.91 4.98; Si 0.72 2.93 4.99; Cu 0.68 -1.82 -5.52; Cu 1.94 0.37 -5.54; Si -2.25 2.60 4.98; Cu -1.85 -1.82 -5.51; Cu 0.67 2.56 -5.52; Cu 4.49 -2.56 -3.45; N 4.53 -2.67 3.56; Cu -3.11 0.38 -5.53; Cu -1.85 2.56 -5.51; N 0.35 -0.30 6.42; Cu 3.21 -1.83 -5.52; Cu -5.64 3.24 -1.38; Si 1.75 -1.32 6.42; Si -2.86 -0.97 6.43; N 3.14 -0.29 6.42; Si 2.93 1.43 6.42; N -3.07 2.14 6.44; Cu -4.37 2.55 -5.53; Cu -0.60 -1.07 -7.56; Cu 0.65 1.12 -7.60; Cu 1.93 -1.08 -7.58; Si -0.45 0.18 7.89; Cu -1.85 1.13 -7.61; N -0.65 1.90 7.89; N -2.03 -0.53 7.88; Cu -3.12 -1.07 -7.58; Cu 0.67 -3.27 -7.57; Cu -0.60 3.28 -7.61; N 4.54 -2.69 6.44; N 1.73 -2.27 7.87; N 2.13 1.91 7.88; Cu -1.87 -3.26 -7.56; Si 0.73 2.93 7.90; Si -2.24 2.58 7.89; Cu -4.39 1.12 -7.58; N 0.36 -0.31 9.34; Si 1.76 -1.33 9.33; Cu 0.64 -0.31 -9.63; Cu -1.84 -0.31 -9.62; Si -2.85 -0.99 9.33; N 3.15 -0.30 9.35; Si 2.95 1.42 9.33; Cu -0.62 -2.51 -9.58; Cu 1.88 1.89 -9.62; N -3.05 2.12 9.34; Cu -0.62 1.86 -9.91; Cu 3.18 -0.33 -9.61; Cu 1.91 -2.57 -9.63; Cu -3.13 1.86 -9.64; N 4.55 -2.71 9.35; Si -0.43 0.17 10.82; Cu 4.43 -2.53 -9.64; N -2.01 -0.52 10.77; N -0.64 1.88 10.86; N 2.13 1.90 10.77; N 1.75 -2.29 10.77; Si 0.74 2.92 10.82; Si -2.23 2.56 10.82; Cu 0.63 -1.82 -11.59; Cu 1.89 0.54 -11.61; Cu -1.86 -1.73 -11.59; Cu -0.57 0.35 -11.97; Cu -3.07 0.37 -11.61; Cu 3.05 -1.82 -11.61; N 0.38 -0.32 12.25; Cu 0.65 2.71 -11.97; Si 1.73 -1.35 12.21; Cu -2.00 2.59 -11.97; Si -2.82 -1.01 12.21; N 3.15 -0.30 12.22; Cu -4.48 2.64 -11.59; N -3.06 2.11 12.25; Si -4.63 1.45 12.21; N 4.55 -2.70 12.25"}, "run_times": ["relaxations with the learned potential PET-MAD, which propose the guest's sites, 4 runs (108 to 116 atoms): 211 to 342 s each on 16 vCPUs (AMD EPYC).", "r²SCAN relaxation, 32 runs (108 to 117 atoms): 95 to 1,256 s each on 8 vCPUs (AMD EPYC, Intel Xeon).", "r²SCAN single point, with a search for lower electronic states, in the DFT code, 3 runs (108 to 116 atoms): 29 to 62 s each on one H200.", "r²SCAN single point, with a search for lower electronic states, in the DFT code, 7 runs (108 to 117 atoms): 595 to 1,408 s each on 16 vCPUs (AMD EPYC, AMD EPYC 9755, Intel Xeon).", "PBEsol stresses of the perfect crystal, for its lattice, in the DFT code (1 atoms): 4 s on 16 vCPUs (AMD EPYC).", "PBEsol single point, with a search for lower electronic states, in the DFT code, 2 runs (109 to 117 atoms): 268 to 286 s each on 16 vCPUs (Intel Xeon).", "PBEsol single point, with a search for lower electronic states, in the DFT code, 2 runs (108 to 116 atoms): 22 to 25 s each on one H200.", "RPBE stresses of the perfect crystal, for its lattice, in the DFT code (1 atoms): 5 s on 16 vCPUs (AMD EPYC).", "RPBE single point, with a search for lower electronic states, in the DFT code, 2 runs (109 to 117 atoms): 527 to 804 s each on 16 vCPUs (Intel Xeon).", "RPBE single point, with a search for lower electronic states, in the DFT code, 4 runs (108 to 117 atoms): 29 to 38 s each on one H100.", "RPBE single point, with a search for lower electronic states, in the DFT code, 2 runs (116 atoms): 24 to 31 s each on one H200.", "r²SCAN single point, with a search for lower electronic states, in the DFT code, 3 runs (116 to 117 atoms): 47 to 75 s each on one H100.", "PBEsol single point, with a search for lower electronic states, in the DFT code, 4 runs (116 to 117 atoms): 26 to 34 s each on one H100."]}